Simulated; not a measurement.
{"formula": "NaVO2", "space_group": "C2/m", "property": "relaxed structure and formation energy", "method": {"name": "r²SCAN+U (U = 1 eV on V)", "program": "dft", "known_error": "On oxides and halides with a U in our tests, it missed measured formation enthalpies by 0.03 eV per atom and volumes by 1% on average. Its competing phases and elements may have used one too. Put on one zero, their energies agreed within 0.13 meV per atom in nine of ten, but about one magnetic run in fifty ended in another state."}, "notes": ["A learned potential took the relaxation's first steps, and DFT finished it. No distortion of lower symmetry was looked for, except any that an order of spins or orbitals brings, so the crystal may be unstable against one.", "The hull is built from a list of measured and predicted phases of these elements, in the same method. Most of those were relaxed by a learned potential and then loosely by DFT, which in a few left the potential's cell as it was.", "The energies of the metals with a U, and of O₂, F₂ and Cl₂, each have a shift that is fitted to measured formation enthalpies.", "The formation energy is relative to bcc Na, V's fitted energy and O₂'s fitted energy.", "Its gap is called direct or indirect in the zone of the magnetic cell, which is twice as large as the crystal's primitive cell and folds its bands.", "In our tests on oxides, the gap in r²SCAN with a U missed measured ones by 0.5 eV on average, and was about as often too wide as too narrow.", "r²SCAN+U can choose the wrong magnetic order, or give one to a crystal that really has none.", "With a U, an order of the d orbitals can distort a crystal far more than it really does."], "caution": "Some of these results are doubtful; see the notes after them.", "structure": {"cell": {"a": 5.27, "b": 2.971, "c": 5.637, "beta": 108.67}, "sites": [["Na", "2a", 0, 0, 0], ["V", "2d", 0, 0.5, 0.5], ["O", "4i", 0.2288, 0, 0.7028]], "relaxed_in": "r²SCAN+U (U = 1 eV on V)", "before_relaxation": {"source": "a calculated one from the Materials Project", "space_group": "R-3m", "cell": {"a": 2.997, "c": 16.01}, "sites": [["Na", "3a", 0, 0, 0], ["V", "3b", 0, 0, 0.5], ["O", "6c", 0, 0, 0.2347]]}}, "values": {"formation_energy_eV_per_atom": -2.346, "energy_above_hull_meV_per_atom": 0, "band_gap_eV": 1.06, "gap_is_direct": false, "least_direct_gap_eV": 1.51, "density_g_per_cm3": 4.21, "volume_Å3_per_atom": 10.45, "magnetic_order": "antiferromagnetic", "kind_of_order_is_decided_in_this_method": false, "net_moment_μB_per_formula_unit": 0.0, "dimensions_of_bonding": 3, "is_polar": false, "nearest_neighbours_Å": {"V–O": 2.02, "Na–O": 2.35}, "neighbours": {"Na": "6 O (4 at 2.35 and 2 at 2.36 Å) [NaO₆ octahedron, angles 78 to 102°]", "V": "6 O (4 at 2.02 and 2 at 2.10 Å) [VO₆ octahedron, angles 85 to 95°]", "O": "3 V (2 at 2.02 and 1 at 2.10 Å) and 3 Na (2 at 2.35 and 1 at 2.36 Å)"}, "shortest_distances_of_other_pairs_Å": {"Na–Na": 2.97, "V–V": 2.97, "Na–V": 3.18}, "lowest_mixture_of_other_formulas": [{"formula": "Na2V3O5", "space_group": "P-1", "share_of_atoms": 0.714, "formation_energy_eV_per_atom": -2.297, "structure_is_from": "our own calculations"}, {"formula": "Na3VO4", "space_group": "Pmn2_1", "share_of_atoms": 0.286, "formation_energy_eV_per_atom": -2.288, "structure_is_from": "the Materials Project"}], "energy_above_that_mixture_meV_per_atom": -51}, "measured": ["The measured voltage against the metal of its Na atoms is about 1.8 V, near the full sodium content (quoted by Assadi and Shigeta, arXiv:2003.13046, 2020)."], "notes_on_the_results": {"notes": ["The crystal's structure is within 0.1 Å of space group R-3m.", "The crystal's relaxation began in space group R-3m with 4 atoms in the primitive cell, and didn't keep that symmetry.", "Through its 6 O, Na shares edges with 6 Na and 6 V, and corners with 6 V. Through its 6 O, V shares edges with 6 Na and 6 V, and corners with 6 Na.", "Another structure of this formula, one built by analogy with a form of NaNbO₂, in space group P6_3/mmc, lies 129 meV per atom above the crystal.", "Not all of this formula's structures in our list were calculated, and another may lie nearer to the crystal in energy than the one that is 129 meV per atom higher.", "The magnetic order is undecided, since the states that were compared may fill their orbitals differently.", "Occupations of the d shells' natural orbitals, out of 1 for each spin, with U = 1 eV on V: V, majority 0.98, 0.96, 0.27, 0.23, 0.16 and minority 0.23, 0.21, 0.10, 0.08 × 2.", "The electrons with a U may settle in several states, and this is the lowest that a search found in this cell. The orbitals with a U have less symmetry than the starting structure, and the atoms were free to follow."]}, "run_times": {"relaxation_and_ground_state": ["r²SCAN+U single point, 17 runs: from 4 s (4 atoms, 256 k-points, light settings) to 13 s (16 atoms, 64 k-points, spin-polarised, light settings) on 4 vCPUs (AMD EPYC), summing to 2.2 min.", "r²SCAN+U single point, 2 runs (spin-polarised): 6 s (16 atoms, 64 k-points, light settings) and 11 s (8 atoms, 540 k-points) on 16 vCPUs (AMD EPYC).", "r²SCAN+U search for the lowest filling of the orbitals, 3 runs (spin-polarised, light settings): from 5 s (8 atoms, 36 k-points) to 18 s (4 atoms, 64 k-points) on 4 vCPUs (AMD EPYC), summing to 31 s.", "r²SCAN+U relaxation (4 atoms, 256 k-points, spin-polarised, 7 steps): 10 s on 4 vCPUs (AMD EPYC).", "r²SCAN+U relaxation, 2 runs (spin-polarised): 8 s (8 atoms, 120 k-points, 7 steps) and 10 s (4 atoms, 500 k-points, 11 steps) on 16 vCPUs (AMD EPYC).", "r²SCAN+U single point with band energies, 3 runs (8 atoms, 540 k-points, spin-polarised): from 8 s (bands at 52 k-points) to 10 s (bands at 198 k-points) on 16 vCPUs (AMD EPYC), summing to 27 s.", "Together these used 28 vCPU-minutes."]}}